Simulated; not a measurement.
{"molecule": "B(CF3)", "what": "The cross section and rate for the ionisation of (trifluoromethyl)boron by electrons, with its polarisability, in the gas", "formula": "CBF3", "ligands": {"CF3": "trifluoromethyl"}, "about": "Each species is calculated as one molecule in vacuum, in its lowest form found. Molecules are chosen to fill series, and some have never been made.", "series": ["The ions of M(CF3), in the gas", "The ions of BX, in the gas", "The ions of B(CF3)ₙ, in the gas"], "method": {"structure": "The lowest form found of the neutral, a singlet, from starts that the learned potential OrbMol-v2 proposed. It was relaxed in ωB97X-D3(BJ), in PySCF.", "cross_section": "The binary-encounter-Bethe (BEB) model of Kim and Rudd (Phys. Rev. A 50, 3954), a formula with no fitted constant, on the binding and kinetic energies of Hartree–Fock orbitals from PySCF 2.15.1. Those are in def2-TZVP. The level with the largest share (99%) of the orbital that ωB97X-D3(BJ)'s ion lacks is moved to ωB97M-V's vertical ionisation energy, as is any that lies above that, and the others keep Hartree–Fock's energies, which are often too deep. The rates depend strongly on those levels, so they're rougher than the peak. It's the total over all the ions that a collision gives, but leaves out excitation followed by autoionisation. Orbitals of like energies are listed together.", "on_G₀W₀'s_levels": "The same sum, on ωB97X-D3(BJ)'s orbitals in that basis, with their binding energies from PySCF's G₀W₀ (density-fitted, by analytic continuation), and with no level moved. Each estimates a band of the photoelectron spectrum, without spin–orbit coupling, though beyond about 20 eV a real band often breaks up into satellites. Levels that DFT puts deeper than 40 eV only keep DFT's energies, and are marked so. A level's make-up is Löwdin's, in the free atoms' orbitals.", "dipole_and_polarisability": "ωB97M-V without its VV10 term, in PySCF, with all electrons in x2c-TZVPPall and diffuse functions. The polarisability is the electronic part alone, from the dipole in small static fields."}, "checks_against_measurements": ["On 13 measured peak cross sections of main-group molecules (etchants, CO2 and halides of Si, Ga, Ge and Sn), BEB on Hartree–Fock's levels is off by a mean of 1.54 Å² (20.6%), and it misses the limits that were set beforehand (20% in values, 50% in their differences, and 85% of those with the right sign). Its mean signed error is -9.8%, and its largest is 3.71 Å². Its differences between related molecules are 38% off, and 10 of the 11 that are clearly not zero have the right sign. On those 13, BEB on G₀W₀'s levels is off by 22.7%, and misses the limits too. On 7 more (alcohols, oxides of nitrogen and C2H2), which are too few to judge, the two are off by 12.5% and 20.6%, or 16.1% and 19.5% with a rough value for SiMe4.", "The rates, and the cross sections away from the peak, aren't checked.", "On 240 measured photoelectron bands up to 20 eV, of 50 small closed-shell molecules with no metal (matched in order), G₀W₀ is off by a mean of 0.24 eV (1.6%) and at most 1.0 eV, which passes the limit of 3% that was set beforehand. On 58 measured first bands of closed shells, many with heavy atoms, G₀W₀ is off by a mean of 0.15 eV (1.3%) and at most 0.5 eV, which passes the limit of 3% that was set beforehand. Radicals' aren't checked.", "On 16 measured polarisabilities (of hydrides, halides, three metallocenes and OsO4), ωB97M-V is off by a mean of 0.31 Å³ (3.6%), which passes the limit of 6% that was set beforehand, as do its trends. It had no case like this one, so this counts as unchecked."], "vertical_ionisation_energy_eV": {"ωB97M-V": 10.41, "PBE0-D3(BJ)": 10.14, "r²SCAN-D4": 9.89, "B2GP-PLYP-D3(BJ)": 10.28, "CCSD(T)": 10.54}, "Hartree–Fock_orbitals_[binding_eV,kinetic_eV,electrons]": [[10.7, 30.4, 2, "moved to the ionisation energy"], [16.7, 68.0, 2], [18.2, 94.4, 2], [18.6, 90.8, 4], [19.8, 85.0, 4], [22.8, 75.8, 4], [23.3, 59.5, 2], [27.2, 74.8, 2], [45.0, 105.2, 4], [47.4, 91.8, 2], [210.4, 297.3, 2], [313.1, 436.4, 2], [717.2, 1013.4, 6]], "BEB_cross_section_Å²": {"12 eV": 0.199, "15 eV": 0.563, "20 eV": 1.17, "30 eV": 2.86, "50 eV": 4.81, "70 eV": 5.61, "100 eV": 5.94, "200 eV": 5.35, "500 eV": 3.5, "1000 eV": 2.23}, "its_peak": {"eV": 106, "Å²": 5.94}, "BEB_rate_coefficient_for_Maxwellian_electrons_m³_per_s": {"kT = 2 eV": {"value": 9.2e-17, "with_the_methods'_highest_and_lowest_ionisation_energies": [8.5e-17, 1.3e-16]}, "kT = 3 eV": {"value": 7.4e-16, "with_the_methods'_highest_and_lowest_ionisation_energies": [7e-16, 9.3e-16]}, "kT = 5 eV": {"value": 5e-15, "with_the_methods'_highest_and_lowest_ionisation_energies": [4.8e-15, 5.7e-15]}, "kT = 10 eV": {"value": 2.9e-14, "with_the_methods'_highest_and_lowest_ionisation_energies": [2.9e-14, 3.2e-14]}}, "on_G₀W₀'s_levels": {"G₀W₀_levels_[binding_eV,kinetic_eV,electrons,make-up]": [[10.5, 34.1, 2, "43% B 2s, 38% B 2p"], [15.4, 71.7, 2, "61% F 2p, 30% B 2s"], [15.9, 96.4, 2, "100% F 2p"], [16.5, 91.5, 4, "98% F 2p"], [17.5, 85.4, 4, "99% F 2p"], [20.8, 77.6, 4, "75% F 2p"], [21.1, 55.7, 2, "48% F 2p, 34% C 2p"], [24.4, 77.6, 2, "47% F 2p, 22% C 2s"], [38.8, 105.7, 4, "82% F 2s"], [41.0, 90.2, 2, "68% F 2s"], [189.9, 296.5, 2, "100% B 1s", "DFT's"], [286.4, 435.9, 2, "100% C 1s", "DFT's"], [675.4, 1012.8, 6, "100% F 1s", "DFT's"]], "BEB_cross_section_Å²": {"12 eV": 0.172, "15 eV": 0.508, "20 eV": 1.4, "30 eV": 3.43, "50 eV": 5.6, "70 eV": 6.46, "100 eV": 6.78, "200 eV": 6.06, "500 eV": 3.94, "1000 eV": 2.5}, "its_peak": {"eV": 103, "Å²": 6.79}, "BEB_rate_coefficient_for_Maxwellian_electrons_m³_per_s": {"kT = 2 eV": 8.7e-17, "kT = 3 eV": 7.6e-16, "kT = 5 eV": 5.5e-15, "kT = 10 eV": 3.4e-14}, "agreement": "Its first level, at 10.50 eV, is 1% above ωB97M-V's vertical ionisation energy. Its peak is 14% above that on Hartree–Fock's levels, and its rate at kT = 3 eV is 2% above theirs."}, "in_ωB97M-V": {"dipole_moment_D": 0.05, "mean_polarisability_Å³": 5.25}, "atoms_in_ωB97X-D3(BJ)_Å": "B 0.000 0.000 0.000; F 2.401 0.488 0.355; C 1.543 0.072 -0.595; F 1.946 -1.139 -1.023; F 1.615 0.930 -1.630", "run_times": ["ωB97X-D3(BJ) relaxations of a neutral species, with its vibrations, and its single points in four functionals and with spin–orbit coupling, and its ions at that structure, its Hartree–Fock orbitals and its dipole in small fields, in PySCF (5 atoms): 182 s on 4 vCPUs (AMD EPYC).", "ωB97X-D3(BJ) single points of a neutral and its cation, with the neutral's Hartree–Fock orbitals and G0W0 levels, in PySCF (5 atoms): 20 s on 4 vCPUs (Intel Xeon)."]}